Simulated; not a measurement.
{"formula": "Be2Sn2As3P", "space_group": "C2", "property": "phonon spectrum", "method": {"name": "harmonic phonons by finite displacements in r²SCAN", "program": "The DFT code for the forces and phonopy 4.13 for the dynamical matrices, with our own scripts for the force constants, their interpolation and the sums", "known_error": "In our tests of r²SCAN on insulators without moments, the highest optical frequency at Γ, without any longitudinal shift, was typically 1.3% from the measured one (91 crystals) and the entropy at 298 K 1.2% (62), with nine in ten within about 6 and 4%, but one soft polar mode was 30% too low. Those tests had phonopy's usual interpolation, and not this one, which hasn't been tested against measurement. It's least sure for the softest sound waves, which it can make too stiff or too soft, and so for the displacements, above all in layers, chains or molecules."}, "notes": ["The force constants are from frozen waves at 6 distinct wavevectors, on a superlattice that is at least 11 Å across.", "The LO–TO splitting is from Born charges and ε∞ found by perturbation theory with r²SCAN.", "The optical frequencies at Γ are without the shift of the longitudinal modes.", "The sums over the modes are given whether or not the crystal survives to each temperature, and leave out anharmonicity and thermal expansion.", "An instability between the calculated wavevectors could be missed, as could a weak one to a uniform strain.", "The Debye temperature is that of a Debye spectrum with the same mean frequency, and can lie far from the usual one, which rests on the sound waves.", "Wavevectors q are in the reciprocal axes of the conventional cell.", "The values leave out spin–orbit coupling."], "structure": {"cell": {"a": 12.473, "b": 5.562, "c": 5.561, "beta": 116.28}, "sites": [["Be", "4c", 0.1214, 0, 0.3804], ["Sn", "4c", 0.1241, 0.4876, 0.87], ["As", "2a", 0, 0.7955, 0], ["As", "4c", 0.2499, 0.7439, 0.6952], ["P", "2b", 0, 0.1954, 0.5]], "relaxed_in": "r²SCAN", "starting_structure": "a calculated one from the Open Quantum Materials Database"}, "values": {"has_imaginary_modes": false, "highest_frequency_cm-1": 555, "optical_frequencies_at_gamma_cm-1": [88, 89, 119, 127, 142, 158, 200, 206, 228, 228, 229, 233, 254, 304, 326, 450, 453, 491, 492, 533, 542], "highest_longitudinal_frequency_at_gamma_cm-1": 555, "frequencies_at_zone_boundary_cm-1": {"q = (1/2, 1/2, 1/2)": [63, 66, 68, 72, 89, 96, 127, 138, 169, 196, 214, 225, 231, 233, 234, 255, 309, 326, 468, 477, 481, 489, 535, 544], "q = (1, 0, 0)": [65, 69, 75, 80, 94, 95, 119, 129, 150, 181, 219, 227, 231, 233, 238, 248, 315, 324, 456, 472, 493, 497, 538, 547], "q = (0, 0, 1/2)": [68, 80, 92, 96, 101, 105, 140, 142, 144, 181, 201, 219, 225, 235, 242, 252, 312, 325, 459, 468, 481, 489, 509, 537], "q = (1/2, 1/2, 0)": [69, 80, 88, 96, 98, 110, 135, 145, 153, 187, 196, 218, 223, 234, 239, 253, 312, 326, 456, 470, 481, 488, 518, 529], "q = (1, 0, 1/2)": [71, 79, 85, 98, 100, 106, 136, 139, 169, 194, 199, 204, 224, 228, 240, 254, 308, 326, 460, 475, 476, 492, 515, 529]}, "dispersion_cm-1": {"(ζ, 0, 0)": {"ζ = 0": [0, 0, 0, 88, 89, 119, 133, 142, 159, 200, 206, 228, 229, 232, 233, 254, 304, 328, 450, 453, 491, 495, 533, 554], "ζ = 1/4*": [24, 24, 36, 87, 88, 116, 130, 139, 156, 202, 208, 227, 229, 232, 233, 252, 306, 327, 450, 457, 491, 495, 533, 553], "ζ = 1/2*": [45, 45, 68, 84, 85, 108, 125, 131, 150, 203, 211, 226, 230, 232, 235, 249, 310, 326, 452, 464, 491, 495, 533, 551], "ζ = 3/4*": [60, 61, 79, 81, 88, 100, 123, 127, 146, 191, 216, 227, 230, 233, 237, 248, 314, 325, 455, 470, 492, 496, 536, 548], "ζ = 1": [65, 69, 75, 80, 94, 95, 119, 129, 150, 181, 219, 227, 231, 233, 238, 248, 315, 324, 456, 472, 493, 497, 538, 547]}, "(0, ζ, 0)": {"ζ = 0": [0, 0, 0, 88, 89, 119, 127, 144, 158, 200, 206, 228, 229, 229, 237, 254, 305, 326, 450, 453, 492, 500, 535, 542], "ζ = 1/4*": [45, 48, 67, 92, 97, 110, 124, 144, 159, 199, 200, 225, 225, 232, 238, 253, 308, 326, 453, 459, 488, 495, 526, 536], "ζ = 1/2*": [69, 77, 83, 91, 106, 119, 125, 146, 153, 191, 194, 218, 223, 233, 241, 253, 312, 326, 457, 470, 481, 488, 520, 529], "ζ = 3/4*": [71, 77, 80, 89, 92, 105, 121, 138, 155, 185, 205, 221, 228, 230, 241, 251, 315, 325, 458, 474, 485, 494, 528, 537], "ζ = 1": [65, 69, 75, 80, 94, 95, 119, 129, 150, 181, 219, 227, 231, 233, 238, 248, 315, 324, 456, 472, 493, 497, 538, 547]}, "(0, 0, ζ)": {"ζ = 0": [0, 0, 0, 88, 89, 119, 129, 142, 160, 200, 206, 229, 229, 231, 233, 254, 304, 329, 451, 453, 491, 503, 533, 542], "ζ = 1/8*": [24, 28, 41, 89, 92, 114, 128, 141, 159, 199, 206, 227, 228, 232, 234, 254, 305, 328, 452, 455, 490, 502, 529, 541], "ζ = 1/4*": [46, 53, 75, 91, 97, 107, 125, 140, 157, 194, 205, 224, 227, 233, 238, 253, 308, 327, 454, 461, 487, 497, 520, 539], "ζ = 3/8*": [62, 72, 89, 95, 102, 105, 130, 140, 151, 187, 202, 221, 225, 234, 241, 252, 311, 325, 457, 466, 482, 492, 512, 537], "ζ = 1/2": [68, 80, 92, 96, 101, 105, 140, 142, 144, 181, 201, 219, 225, 235, 242, 252, 312, 325, 459, 468, 481, 489, 509, 537]}}, "density_of_states": {"bin_width_cm-1": 40, "percent_of_modes": [0, 11, 14, 10, 6, 21, 4, 4, 4, 0, 0, 9, 9, 8]}, "mean_frequency_cm-1": 254, "mean_frequency_by_element_cm-1": {"Be": 465, "Sn": 141, "As": 176, "P": 291}, "debye_temperature_of_the_mean_frequency_K": 487, "widest_gap_cm-1": 121, "branch_groups": [{"branches": 16, "range_cm-1": [0, 256], "kinetic_energy_percent": {"As": 54, "Sn": 36}}, {"branches": 1, "range_cm-1": [304, 315], "kinetic_energy_percent": {"P": 75, "Sn": 16}}, {"branches": 1, "range_cm-1": [324, 329], "kinetic_energy_percent": {"P": 84, "Sn": 12}}, {"branches": 6, "range_cm-1": [450, 555], "kinetic_energy_percent": {"Be": 91}}], "zero_point_energy_meV_per_atom": 47.2, "vibrational_free_energy_meV_per_atom": {"50 K": 47, "100 K": 44, "200 K": 29, "298 K": 6, "600 K": -107, "1000 K": -314}, "vibrational_entropy_J_per_K_mol_atoms": {"50 K": 2.7, "100 K": 8.6, "200 K": 19.1, "298 K": 27.2, "600 K": 43.2, "1000 K": 55.6}, "isochoric_heat_capacity_J_per_K_mol_atoms": {"50 K": 5.4, "100 K": 11.8, "200 K": 18.5, "298 K": 21.4, "600 K": 23.9, "1000 K": 24.6}, "isochoric_specific_heat_at_298_K_J_per_g_K": 0.335, "mean_on_site_force_constant_N_per_m": {"Be": 120, "Sn": 182, "As": 165, "P": 175}, "rms_displacement_along_one_axis_at_298_K_Å": {"Be": 0.095, "Sn": 0.084, "As": 0.082, "P": 0.082}, "rms_displacement_along_one_axis_at_0_K_Å": {"Be": 0.068, "Sn": 0.037, "As": 0.04, "P": 0.048}, "rms_displacement_by_axis_at_298_K_Å": {"Be": {"a": 0.094, "b": 0.096, "c": 0.096}, "Sn": {"a": 0.085, "b": 0.084, "c": 0.084}, "As": {"a": 0.083, "b": 0.082, "c": 0.082}, "P": {"a": 0.08, "b": 0.082, "c": 0.083}}}, "ground_state": {"method": "r²SCAN", "program": "dft", "energy_above_hull_meV_per_atom": 3, "magnetic_order": "none"}, "notes_on_the_results": {"notes": ["For the interpolation, each force constant, apart from the dipoles' part, which is summed by Ewald's method, is shared among its pair's periodic images, with weights that fall as the seventh power of their distance, and the shares are then adjusted to meet Born and Huang's conditions of rotational invariance and zero stress. That leaves the modes at the superlattice's own wavevectors as they were calculated.", "The zone's boundary is listed only where a wave doubles the cell. The softest mode there has 58% of its kinetic energy on Sn and 40% on As.", "The dispersion's lines are in the reciprocal axes of the conventional cell, and run from Γ up to the wave that doubles the primitive cell. A point with * is interpolated, which is least sure for the lowest branches, and can make a real mode imaginary, or an imaginary one real. At ζ = 0 the longitudinal modes have their shift for that direction.", "The remaining notes are on the crystal's structure and ground state.", "At its size, the gap in r²SCAN is typically 20 to 40% too narrow, by our tests, and can be under half the real one."]}, "run_times": {"this_property": ["r²SCAN single point (8 atoms, 288 k-points): 32 s on 4 vCPUs (AMD EPYC).", "r²SCAN single point, 113 runs: from 9 s (8 atoms, 288 k-points) to 32 s (16 atoms, 144 k-points) on 16 vCPUs (AMD EPYC), summing to 40 min.", "r²SCAN DFPT permittivity and Born charges with their ground state (8 atoms, 128 k-points, 432-point k-mesh for the density and further k-points of its own for the field's response): 76 s on 16 vCPUs (AMD EPYC).", "phonopy, phonon spectrum and thermal properties from given force constants (8 atoms): 3 s on 4 vCPUs (AMD EPYC).", "phonopy, phonon spectrum and thermal properties from given force constants (8 atoms): 22 s on 1 vCPU (Intel Xeon).", "phonopy, phonon density of states from given force constants (8 atoms): 9 s on 1 vCPU (Intel Xeon).", "phonopy, phonon dispersion from given force constants (8 atoms): 1 s on 1 vCPU (Intel Xeon).", "Together these used 11 vCPU-hours."]}}